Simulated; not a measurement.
{"formula": "Mn2Fe", "space_group": "I4/mmm", "property": "magnetic ground state among collinear orders", "method": {"name": "r²SCAN", "program": "dft", "known_error": "On metals of V to Ni other than oxides and halides in our tests, it told rightly whether a magnet has a net moment or is an antiferromagnet in 82 of 96, made strong magnets' net moments 14% too large on average, and gave moments to 13 of 22 that have no magnetic order. Its competing phases and elements may have used any of our builds. Put on one zero, their energies agreed within 0.13 meV per atom in nine of ten, but about one magnetic run in fifty ended in another state."}, "notes": ["The moments are spins alone, and a site's is that within a sphere whose radius is about 0.4 of its atom's shortest bond.", "r²SCAN puts the magnetic metals Cr, Fe and Co too low in energy beside many of their compounds, so one that has been made can seem unstable, most of all where that element is among its competing phases.", "Plain r²SCAN's moments in the antiferromagnetic metals that we tested were about right where the measured ones are large, but 1 to 2 μB too high where those are about 2 μB or less. Plain r²SCAN also gives moments, small or large, to many metals that have no magnetic order.", "r²SCAN's large moments on Mn made several metals' volumes over 5% too large in our tests."], "caution": "Some of these results are doubtful; see the notes after them.", "structure": {"cell": {"a": 2.666, "c": 11.543}, "sites": [["Mn", "4e", 0, 0, 0.3366], ["Fe", "2a", 0, 0, 0]], "relaxed_in": "r²SCAN", "starting_structure": "a calculated one from the Alexandria database"}, "values": {"magnetic_order": "antiferromagnetic", "kind_of_order_is_decided_in_this_method": true, "net_moment_μB_per_formula_unit": 0.0, "site_moments_μB": {"Mn": [3.62, -3.62], "Fe": [2.97, -2.97]}, "list_of_orders": [{"order": "the ground state's order (spins opposed in none of the Fe–Mn pairs at 2.66 Å, all of the Mn–Mn pairs at 2.89 Å and all of the Fe–Mn pairs at 4.00 Å)", "energy_meV_per_magnetic_atom": -102}, {"order": "spins opposed in half of the Fe–Mn pairs at 2.66 Å, all of the Mn–Mn pairs at 2.89 Å and half of the Fe–Mn pairs at 4.00 Å", "energy_meV_per_magnetic_atom": -62}, {"order": "spins opposed in half of the Fe–Mn pairs at 2.66 Å, half of the Mn–Mn pairs at 2.89 Å and none of the Fe–Mn pairs at 4.00 Å", "energy_meV_per_magnetic_atom": -44}, {"order": "parallel spins", "energy_meV_per_magnetic_atom": 0}, {"order": "spins opposed in all of the Fe–Mn pairs at 2.66 Å, all of the Mn–Mn pairs at 2.89 Å and none of the Fe–Mn pairs at 4.00 Å", "energy_meV_per_magnetic_atom": 18.4}, {"order": "Fe opposed to Mn (spins opposed in all of the Fe–Mn pairs at 2.66 Å, none of the Mn–Mn pairs at 2.89 Å and all of the Fe–Mn pairs at 4.00 Å)", "energy_meV_per_magnetic_atom": 82}]}, "ground_state": {"method": "r²SCAN", "program": "dft", "energy_above_hull_meV_per_atom": 84}, "notes_on_the_results": {"notes": ["By their coarse meshes of k-points, the list's energies can be several meV off.", "In a separate calculation of its elastic constants at 0 K, a strain lowered the structure's energy, so it came out mechanically unstable. These values are for it undistorted.", "Another structure of this formula, one from Alexandria in space group I4/mmm too but with its atoms arranged differently, lies 33 meV per atom below the crystal.", "Spins are parallel out to 2.67 Å, and opposed in all of the Mn–Mn pairs at 2.75 Å and in none of the Fe–Fe pairs at 3.77 Å. The spins form (001) layers 2.0 Å apart, three up and three down.", "This is the lowest state found from 15 collinear starts. The list's distances and energies, per Mn or Fe atom, are from rougher runs with fewer k-points, on the structure relaxed from parallel spins. With the two compared states relaxed and with the full k-points, this state lies 119 meV per Mn or Fe atom below parallel spins. The list leaves out further states, from −42 up."]}}